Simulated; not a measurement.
{"formula": "Zn2PN3", "space_group": "Cmc2_1", "property": "second-order optical susceptibility", "method": {"name": "r²SCAN perturbation theory to third order, for the electrons at low frequency with the ions held", "program": "The DFT code, with our own scripts for the figures over directions", "known_error": "In our tests on 17 crystals with gaps over 1.5 eV in r²SCAN, a main entry was typically 15% from the one measured with infrared light and at worst 3 times it, in NaNO₂, and small entries were far rougher."}, "notes": ["The response has local fields but no excitons, and keeps r²SCAN's own gap, which is about 3.1 eV on its k-mesh, though a mesh can miss the band edges.", "d is half of χ⁽²⁾, in Voigt's notation with x, y and z along a, b and c. Symmetry, and Kleinman's at low frequency, gives the entries that aren't listed, and all change sign in the inverted crystal.", "A powder's d is Kurtz and Perry's root mean square over orientations, which ignores phase matching. The largest d is a size, without its sign.", "The remaining notes are on the crystal's structure and ground state.", "The gap in r²SCAN is typically 20 to 30% too narrow, by our tests."], "structure": {"cell": {"a": 9.329, "b": 5.448, "c": 4.931}, "sites": [["Zn", "8b", 0.1649, 0.1593, 0], ["P", "4a", 0, 0.3401, 0.4871], ["N", "4a", 0, 0.3811, 0.8335], ["N", "8b", 0.1445, 0.1958, 0.4043]], "relaxed_in": "r²SCAN", "starting_structure": "a calculated one from the Materials Project"}, "values": {"powder_d_pm_per_V": 3.28, "largest_d_with_pump_and_harmonic_polarised_alike_pm_per_V": 4.18, "light_polarised_for_that_d": "at θ = 59° from z and φ = 90° from x", "d_pm_per_V": {"d32": -4.01, "d31": -2.92, "d33": 2.74}, "refractive_indices_for_light_polarised": {"along a": 2.238, "along b": 2.236, "along c": 2.25}, "miller_ratio_pm_per_V": 0.05}, "ground_state": {"method": "r²SCAN", "program": "dft", "energy_above_hull_meV_per_atom": 0, "magnetic_order": "none"}, "notes_on_the_results": {"notes": ["Miller's ratio is the powder's d over the cube of the mean linear susceptibility. The run bounds its own numerical error at 0.04 pm/V in an entry of d."]}, "run_times": {"this_property": ["r²SCAN DFPT Raman tensors and χ⁽²⁾ with their ground state (12 atoms, 36 k-points, 8×8×8 k-mesh for the field's response in a reduced basis): 9.9 min on 16 vCPUs (AMD EPYC)."]}}